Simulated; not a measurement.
{"formula": "Sm2Ru3Ge5", "space_group": "Ibam", "property": "Bader charges", "method": {"name": "r²SCAN, with Bader's analysis of the density", "program": "our DFT code", "known_error": "In our tests on ten compounds of lanthanides with 4f in the core, our DFT code's charge on the lanthanide was 0.03 to 0.08 e higher than VASP's, and no other element's differed by more."}, "notes": ["Sites are numbered by element in the order of the structure's list, and are given only where an element's atoms differ by 0.05 e or more.", "A Bader charge is not an oxidation state: in a salt it's usually smaller, and in an alloy it also counts how the atoms share the space.", "Our own script averages the atoms' charges, and gives any maximum of the density on a bond between two like atoms of a non-metal or metalloid to those atoms.", "Electrons between the atoms, as in an electride, count as an atom's unless the density has a maximum there.", "The remaining notes are on the crystal's structure and ground state.", "Sm is calculated as trivalent, with its 4f electrons held in the core, so their moment and levels are left out. Its PAW file is pslibrary's, regenerated with an added f projector that was set by agreement with VASP."], "caution": "The crystal's structure or ground state is in some doubt; see the notes after the results.", "values": {"mean_charges_e": {"Sm": 1.58, "Ru": -0.7, "Ge": -0.21}, "charges_of_unlike_sites_e": {"Ru1": -0.49, "Ru2": -0.81, "Ge1": -0.11, "Ge2": -0.23, "Ge3": -0.24}, "mean_basin_volumes_Å3": {"Sm": 17.8, "Ru": 19.0, "Ge": 17.2}}, "structure": {"cell": {"a": 9.889, "b": 12.436, "c": 5.812}, "sites": [["Sm", "8j", 0.2314, 0.3629, 0], ["Ru", "4a", 0, 0, 0.25], ["Ru", "8j", 0.093, 0.6462, 0], ["Ge", "4b", 0.5, 0, 0.25], ["Ge", "8g", 0, 0.2093, 0.25], ["Ge", "8j", 0.1719, 0.0904, 0]], "relaxed_in": "r²SCAN", "starting_structure": "a calculated one from the Materials Project"}, "ground_state": {"method": "r²SCAN", "program": "our DFT code", "energy_above_hull_meV_per_atom": 0, "magnetic_order_without_4f_moments": "none"}, "notes_on_the_results": {"notes": ["The remaining notes are on the crystal's structure and ground state.", "Learned potentials relaxed some other structures of this formula and put them higher, and DFT didn't calculate them, so one may still be lower."]}, "run_times": {"this_property": ["Our DFT code, r²SCAN single point with Bader charges (20 atoms, 288 k-points): 39 s on 16 vCPUs (AMD EPYC)."]}}